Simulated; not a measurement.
{"material": "amorphous Al₈₀Hf₂₀ oxide", "family": "amorphous high-κ oxides", "design": {"base": "Al", "second": "Hf", "second_percent": 20, "third": null, "third_percent": 0, "fourth": null, "fourth_percent": 0, "nitrogen": 0}, "nominal_atomic_percent": {"Al": 30.77, "Hf": 7.69, "O": 61.54}, "method": "One cell of this glass, which learned potentials quenched from the melt and DFT then relaxed. One cell's values scatter about the glass's. Springs kept the hot anions from pairing. So fast a quench leaves more disorder than a real glass has, and the composition may really crystallise or unmix. VASP then calculated the cells in r²SCAN+rVV10 at one k-point, without spin. A cell counts as relaxed if no force is over 0.15 eV/Å. A learned potential proposes how the ions follow a strain or a field, and directions in which it slides are pinned. That can leave one cell's modulus a fifth too high. The moduli are Voigt's averages, an upper bound. Neighbours are counted within 1.32 times the cation's usual distance to its three nearest anions, and their means are over the cations. The mean bond length averages each kind of bond's median. The formation energy is from the elements' crystals and molecules, whose runs had their own cutoff and k-meshes, with no correction. The electrons' responses are plain r²SCAN's. The spectrum is of independent electrons on a finer mesh, with the empty bands raised by HSE06's shift. Tauc's line is fitted where α is 30,000 to 200,000 per cm, and no gap is given where it ends well below the cells' lowest transitions. The index is at 633 nm, from ε∞ in a finite field, with that spectrum's dispersion.", "check_against_measurements": {"summary": "Against measurements on dense films and bulk glasses of oxides and oxynitrides, this method's mean error, and its root-mean-square error in a change, were: density 1% low and 5% (45 cases); Young's modulus 18% low and 21% (29 cases); index 1% high and 3% (34 cases); dielectric constant κ 3% low and 37% (76 cases); Tauc gap 13% low and 23% (31 cases, and 1 with no value). Over amorphous materials of all sorts, they were 1% high and 2% for 50 bond lengths, and 1% high and 13% for 53 coordination numbers. No formation energy or thermal conductivity was compared.", "properties": {"density": {"bar": "met", "least_change_taken_as_resolved": "12%"}, "Young's modulus": {"bar": "missed, with an error in a change of 21% (23% among films), against a bar of 11% and 64% for predicting no change", "least_change_taken_as_resolved": "26%"}, "refractive index": {"bar": "missed, with an error in a change of 4.1% among films, against a bar of 3.5% and 19% for predicting no change", "least_change_taken_as_resolved": "7%"}, "dielectric constant κ": {"bar": "missed, with an error in a change of 37% (45% among films), against a bar of 15% and 90% for predicting no change", "least_change_taken_as_resolved": "57%"}, "Tauc gap": {"bar": "missed, with an error in a change of 23%, against a bar of 9% and 39% for predicting no change", "least_change_taken_as_resolved": "26%"}, "mean bond length": {"bar": "missed, with an error in a change of 2.7% among films, against a bar of 2% and 22% for predicting no change", "least_change_taken_as_resolved": "4%"}, "mean coordination number": {"bar": "missed, with an error in a change of 13% (15% among films), against a bar of 10% and 69% for predicting no change", "least_change_taken_as_resolved": "17%"}}}, "atoms_in_the_cell": {"Al": 30, "Hf": 8, "O": 61}, "density_g_per_cm3": 4.736, "youngs_modulus_gpa": 149.943, "mean_coordination": 5.079, "mean_bond_length_angstrom": 1.894, "formation_energy_ev_per_atom": -3.366, "static_dielectric_constant": 10.297, "refractive_index": 1.759, "tauc_gap_ev": 5.764, "bulk_modulus_gpa": 112.311, "shear_modulus_gpa": 58.687, "electronic_dielectric_constant": 3.037, "hse06_gap_between_levels_at_gamma_ev": 5.884, "failures": [], "structure_from_the_learned_potential": {"cubic_cell_side_angstrom": 10.422, "positions_angstrom": {"Al": [[7.443, 2.425, 8.014], [10.198, 3.105, 7.155], [3.658, 6.945, 1.393], [0.462, 1.414, 1.839], [8.116, 6.547, 3.021], [6.619, 5.99, 0.229], [4.432, 5.48, 6.385], [0.639, 8.225, 7.635], [6.011, 2.85, 0.268], [2.838, 10.255, 8.645], [5.158, 8.738, 6.357], [8.274, 1.132, 5.843], [2.918, 4.846, 3.72], [4.019, 4.947, 9.63], [0.283, 9.233, 10.322], [7.597, 9.855, 3.744], [7.873, 2.306, 2.848], [3.538, 0.99, 6.424], [0.335, 0.429, 5.179], [2.978, 3.144, 7.895], [4.821, 9.861, 3.977], [9.98, 8.31, 4.66], [7.772, 4.882, 6.025], [3.315, 1.929, 0.433], [8.392, 0.856, 0.65], [5.524, 4.8, 2.502], [2.198, 8.836, 5.437], [9.145, 3.548, 10.333], [1.936, 9.29, 2.423], [6.312, 6.94, 8.099]], "Hf": [[5.135, 10.011, 0.95], [5.663, 2.815, 4.946], [0.888, 6.066, 1.055], [7.805, 9.467, 8.755], [9.139, 6.358, 9.12], [1.317, 5.659, 6.469], [10.171, 4.687, 3.908], [2.628, 1.9, 3.744]], "O": [[4.931, 1.768, 1.135], [2.497, 1.382, 7.907], [9.404, 3.101, 3.099], [3.878, 8.72, 4.949], [6.12, 2.752, 8.99], [4.168, 2.66, 6.538], [8.42, 0.574, 2.38], [9.619, 5.953, 2.319], [6.722, 6.154, 2.028], [6.263, 8.72, 7.815], [5.144, 6.994, 6.727], [9.966, 1.666, 6.185], [1.41, 9.239, 8.921], [2.16, 0.494, 5.391], [5.848, 4.72, 5.654], [10.24, 7.54, 0.104], [8.174, 5.457, 4.397], [7.228, 1.437, 4.406], [10.413, 4.83, 10.194], [3.583, 4.907, 7.843], [9.05, 3.008, 8.554], [7.46, 2.991, 6.326], [2.117, 7.599, 6.726], [6.838, 0.041, 10.36], [0.168, 6.626, 5.052], [9.272, 10.162, 10.025], [6.256, 9.461, 5.111], [1.366, 3.741, 7.413], [2.133, 2.146, 1.721], [2.88, 5.826, 0.239], [9.93, 2.046, 0.544], [0.728, 1.074, 3.537], [3.453, 0.245, 10.217], [1.142, 8.853, 3.922], [0.446, 6.436, 8.064], [3.467, 10.167, 2.669], [7.437, 7.43, 9.721], [4.131, 5.89, 2.764], [6.549, 3.509, 3.181], [7.637, 2.551, 0.905], [6.077, 9.824, 2.699], [4.454, 1.077, 4.711], [1.485, 5.196, 2.762], [8.489, 8.177, 3.589], [4.789, 8.092, 0.784], [1.63, 3.495, 4.458], [4.096, 3.479, 3.597], [7.977, 4.949, 10.181], [2.125, 7.745, 1.668], [9.03, 10.144, 4.905], [9.301, 8.324, 8.091], [0.873, 10.131, 1.292], [9.728, 4.45, 6.093], [3.048, 5.554, 5.317], [0.443, 9.239, 6.149], [3.972, 9.886, 7.275], [3.368, 3.225, 9.676], [7.727, 5.932, 7.492], [7.715, 0.713, 7.506], [5.408, 6.04, 9.326], [5.367, 4.447, 0.739]]}}, "structure_relaxed_by_dft": {"cubic_cell_side_angstrom": 10.405, "positions_angstrom": {"Al": [[7.407, 2.42, 7.996], [10.171, 3.094, 7.154], [3.643, 6.945, 1.39], [0.414, 1.448, 1.879], [8.105, 6.53, 3.013], [6.599, 5.988, 0.231], [4.425, 5.467, 6.369], [0.646, 8.192, 7.628], [5.987, 2.848, 0.273], [2.834, 10.226, 8.638], [5.153, 8.714, 6.345], [8.261, 1.115, 5.835], [2.91, 4.838, 3.705], [4.007, 4.948, 9.61], [0.291, 9.233, 10.318], [7.6, 9.833, 3.731], [7.869, 2.302, 2.831], [3.541, 0.99, 6.426], [0.346, 0.417, 5.192], [2.967, 3.137, 7.89], [4.828, 9.849, 3.971], [9.971, 8.283, 4.654], [7.77, 4.871, 6.011], [3.286, 1.93, 0.448], [8.384, 0.852, 0.634], [5.508, 4.794, 2.503], [2.203, 8.8, 5.431], [9.126, 3.546, 10.315], [1.927, 9.3, 2.422], [6.306, 6.93, 8.082]], "Hf": [[5.122, 10.006, 0.951], [5.666, 2.809, 4.929], [0.887, 6.069, 1.044], [7.795, 9.442, 8.74], [9.126, 6.344, 9.107], [1.33, 5.625, 6.462], [10.174, 4.673, 3.893], [2.627, 1.891, 3.751]], "O": [[4.908, 1.771, 1.144], [2.5, 1.374, 7.905], [9.425, 3.074, 3.045], [3.881, 8.705, 4.937], [6.083, 2.744, 8.976], [4.138, 2.672, 6.513], [8.43, 0.57, 2.37], [9.607, 5.944, 2.308], [6.703, 6.153, 2.029], [6.249, 8.706, 7.801], [5.142, 6.976, 6.708], [9.949, 1.652, 6.191], [1.41, 9.212, 8.916], [2.171, 0.492, 5.39], [5.842, 4.71, 5.639], [10.213, 7.545, 0.107], [8.165, 5.434, 4.381], [7.231, 1.437, 4.391], [10.392, 4.83, 10.167], [3.559, 4.908, 7.826], [9.01, 3.011, 8.539], [7.447, 2.986, 6.309], [2.129, 7.568, 6.724], [6.83, 0.036, 10.348], [0.177, 6.602, 5.036], [9.266, 10.152, 9.99], [6.262, 9.442, 5.102], [1.354, 3.725, 7.421], [2.112, 2.155, 1.745], [2.87, 5.828, 0.229], [9.915, 2.047, 0.526], [0.734, 1.067, 3.56], [3.432, 0.245, 10.214], [1.147, 8.834, 3.918], [0.442, 6.412, 8.043], [3.461, 10.177, 2.677], [7.423, 7.424, 9.701], [4.115, 5.885, 2.753], [6.545, 3.499, 3.163], [7.615, 2.536, 0.896], [6.077, 9.828, 2.691], [4.467, 1.074, 4.714], [1.49, 5.186, 2.737], [8.483, 8.161, 3.578], [4.78, 8.087, 0.777], [1.615, 3.519, 4.463], [4.09, 3.474, 3.584], [7.958, 4.946, 10.177], [2.112, 7.754, 1.657], [9.024, 10.117, 4.904], [9.288, 8.304, 8.064], [0.855, 10.142, 1.309], [9.709, 4.429, 6.076], [3.053, 5.546, 5.298], [0.462, 9.214, 6.146], [3.967, 9.86, 7.268], [3.357, 3.226, 9.67], [7.717, 5.925, 7.471], [7.682, 0.709, 7.49], [5.401, 6.025, 9.3], [5.351, 4.448, 0.737]]}}, "run_times": ["melt and quench on the learned potential PET-MAD-S 1.6 (with VASP's single points, to correct its pressure), 6 runs (96 to 99 atoms): 2,692 to 5,822 s each on 4 vCPUs (AMD EPYC, Intel Xeon).", "r²SCAN+rVV10 relaxation in VASP, 6 runs (96 to 99 atoms): 263 to 454 s each on 16 vCPUs (AMD EPYC).", "r²SCAN response to a field in VASP, 4 runs (96 to 99 atoms): 753 to 1,265 s each on 16 vCPUs (AMD EPYC).", "r²SCAN+rVV10 force constants in VASP, 4 runs (96 to 99 atoms): 501 to 796 s each on 16 vCPUs (AMD EPYC).", "r²SCAN+rVV10 elastic constants in VASP, 6 runs (96 to 99 atoms): 636 to 995 s each on 16 vCPUs (AMD EPYC, Intel Xeon).", "HSE06 levels in VASP, 4 runs (96 to 99 atoms): 103 to 195 s each on 16 vCPUs (AMD EPYC, Intel Xeon).", "r²SCAN optical spectrum in VASP, 4 runs (96 to 99 atoms): 310 to 921 s each on 16 vCPUs (AMD EPYC, Intel Xeon)."]}